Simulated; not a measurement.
{"title": "Zn dissolved in θ-TaN", "series": ["Guests in θ-TaN, between the sites", "Guests in θ-TaN, on the N site", "Guests in θ-TaN, on the Ta site", "Zn in conducting nitrides, between the sites", "Zn in conducting nitrides, on a metal's site", "Zn in conducting nitrides, on a non-metal's site"], "method": "Plane-wave PAW DFT in our DFT code, in a neutral periodic cell of the ideal crystal, of fixed size, at 0 K, with no zero-point energy or spin–orbit coupling. The learned potential PET-OMat-S 1.0 proposed starting structures, and gives none of the values. r²SCAN relaxed them with quicker settings: a 2×2×2 k-mesh, a smearing of 0.2 eV, coarser grids, larger cores for a host's late metals, and plane waves that fade out around 390 eV. r²SCAN's energies are single points at those structures, on a 6×6×6 mesh (interpolated from a coarser one) with that cutoff at 510 eV and a search for lower electronic and magnetic states, and are extrapolated from a smearing of 0.1 eV to none. PBEsol, RPBE and optB86b-vdW gave single points on the coarse mesh, with spin only where r²SCAN has moments and with those structures stretched to each one's own lattice, and take r²SCAN's correction for the mesh. Tantalum has 13 valence electrons.", "definitions": "A solution energy is that of putting one guest atom in the crystal, and is positive where that costs energy. The guest comes from hexagonal close-packed Zn. A removed host atom goes to a reservoir at either of two limits. Each is where the host meets that pure element (body-centred cubic Ta; N₂ gas) or, if that comes first, where the other element's vacancies cost nothing. Each method has its own limits, which are named as in r²SCAN. These are outer bounds, which ignore antisites, the host's other compounds and any that the guest would form. A relaxation volume is by how much the defect would swell the crystal at a fixed shape (which the bulk modulus also assumes), from the cell's pressure. The strain energy is roughly what that swelling would take off the solution energy, and hasn't been taken off. A route's highest saddle includes the making of any vacancy, and so is its activation energy in equilibrium, along its easiest direction. Routes and sites that aren't listed aren't compared, and may be lower.", "known_errors": "These solution energies haven't been checked against measurements. Interstitials' barriers in compounds haven't been checked against measurements. In compounds, activation energies were on average 51% off the measured ones, and 9 of 10 were too high. That misses our mark for the values. In tests, a final mesh 1.6 times as dense moved 9 solution energies by 0.03 eV on average (0.9% of their size, and 0.06 eV at most). Cells of twice the size moved 15 solution energies by 0.05 eV on average (1.4% of their size, and 0.19 eV at most). VASP in our DFT code's place moved 9 solution energies by 0.01 eV on average (0.3% of their size, and 0.03 eV at most).", "doubts": ["Some of these results are doubtful; see the notes after them."], "host": {"name": "θ-TaN", "structure": "WC type", "space_group": "P-6m2 (187)", "r²SCAN lattice constants, Å": [2.936, 2.936, 2.885], "r²SCAN bulk modulus, GPa": 357, "supercell": "128 sites, at least 11.54 Å from their images", "formation energy, eV per atom": {"r²SCAN": -1.33, "PBEsol": -1.33, "RPBE": -0.94, "optB86b-vdW": -1.33}, "r²SCAN mean Bader charges, e": {"Ta": 1.66, "N": -1.66}, "r²SCAN chemical potentials, in eV from the pure elements'": {"Ta-rich": {"Ta": 0.0, "N": -2.65}, "N-rich": {"Ta": -2.65, "N": 0.0}}}, "sites": {"on the Ta site": {"solution energy, eV": {"against pure Ta": {"r²SCAN": 4.25, "PBEsol": 4.1, "RPBE": 3.83, "optB86b-vdW": 4.07}, "Ta-rich": {"r²SCAN": 4.25, "PBEsol": 4.1, "RPBE": 3.83, "optB86b-vdW": 4.07}, "N-rich": {"r²SCAN": 1.59, "PBEsol": 1.43, "RPBE": 1.94, "optB86b-vdW": 1.41}}, "agreement": "r²SCAN, PBEsol, RPBE and optB86b-vdW put its value against pure Ta from 3.83 to 4.25 eV, a spread of 10% of r²SCAN's value.", "in r²SCAN": {"guest's nearest atoms' distances, Å": {"N": [2.31, 2.31, 2.32, 2.32, 2.32, 2.32], "Ta": [2.85, 2.85, 2.91, 2.91, 2.91, 2.92, 2.92, 2.92]}, "guest's Bader charge, e": 0.86, "guest's Bader volume, Å³": 9.7, "guest's moment, μB": 0.04, "relaxation volume, Å³": -0.5, "those distances in the perfect crystal, Å": {"N": [2.23, 2.23, 2.23, 2.23, 2.23, 2.23], "Ta": [2.88, 2.88]}, "guest's distance from the site, Å": 0.01, "largest move of a host atom, Å": 0.09, "strain energy of the fixed cell, eV": 0.0, "atoms around the guest (x y z from it, Å)": "N 0.00 1.75 1.51; N 0.00 1.75 -1.51; N -1.52 -0.89 1.50; N 1.52 -0.89 1.50; N -1.52 -0.89 -1.50; N 1.52 -0.89 -1.50; Ta 0.00 -0.01 2.85; Ta 0.00 -0.01 -2.85; Ta -1.45 2.52 0.00; Ta 1.45 2.52 0.00; Ta -2.91 -0.02 0.00; Ta 2.92 -0.02 0.00; Ta -1.47 -2.53 0.00; Ta 1.47 -2.53 0.00"}}, "on the N site": {"solution energy, eV": {"against pure N": {"r²SCAN": 9.58, "PBEsol": 9.3, "RPBE": 8.53, "optB86b-vdW": 9.26}, "Ta-rich": {"r²SCAN": 6.93, "PBEsol": 6.63, "RPBE": 6.64, "optB86b-vdW": 6.59}, "N-rich": {"r²SCAN": 9.58, "PBEsol": 9.3, "RPBE": 8.53, "optB86b-vdW": 9.26}}, "agreement": "r²SCAN, PBEsol, RPBE and optB86b-vdW put its value against pure N from 8.53 to 9.58 eV, a spread of 11% of r²SCAN's value.", "in r²SCAN": {"guest's nearest atoms' distances, Å": {"Ta": [2.34, 2.34, 2.34, 2.34, 2.35, 2.35], "N": [2.94, 2.94, 2.97, 2.97, 2.98, 2.98, 2.98, 2.98]}, "guest's Bader charge, e": -0.82, "guest's Bader volume, Å³": 12.2, "guest's moment, μB": 0.2, "relaxation volume, Å³": 12.3, "those distances in the perfect crystal, Å": {"Ta": [2.23, 2.23, 2.23, 2.23, 2.23, 2.23], "N": [2.88, 2.88]}, "guest's distance from the site, Å": 0.01, "largest move of a host atom, Å": 0.12, "strain energy of the fixed cell, eV": 0.12, "atoms around the guest (x y z from it, Å)": "Ta -1.56 0.89 -1.50; Ta -1.56 0.89 1.50; Ta 1.56 0.89 -1.50; Ta 1.56 0.89 1.50; Ta 0.00 -1.80 -1.50; Ta 0.00 -1.80 1.50; N 0.00 -0.01 -2.94; N 0.00 -0.01 2.94; N -1.51 2.56 0.00; N 1.51 2.56 0.00; N -2.98 0.01 0.00; N 2.98 0.01 0.00; N -1.47 -2.59 0.00; N 1.47 -2.59 0.00"}}, "added, as an interstitial": {"solution energy, eV": {"r²SCAN": 9.72, "PBEsol": 9.46, "RPBE": 9.53, "optB86b-vdW": 9.5}, "agreement": "r²SCAN, PBEsol, RPBE and optB86b-vdW put it from 9.46 to 9.72 eV, a spread of 3% of r²SCAN's value.", "in r²SCAN": {"form": "The guest lies off the sites, 1.69 Å from the nearest.", "guest's nearest atoms' distances, Å": {"N": [1.87, 1.87, 1.87], "Ta": [2.37, 2.37, 2.37, 2.37, 2.37, 2.37]}, "guest's Bader charge, e": 0.03, "guest's Bader volume, Å³": 8.8, "guest's moment, μB": 0.0, "relaxation volume, Å³": 15.4, "atoms around the guest (x y z from it, Å)": "N 0.00 -1.87 0.00; N 1.62 0.93 0.00; N -1.62 0.93 0.00; Ta 1.58 -0.91 1.52; Ta 0.00 1.82 1.52; Ta -1.58 -0.91 1.52; Ta 1.58 -0.91 -1.52; Ta -1.58 -0.91 -1.52; Ta 0.00 1.82 -1.52; N 0.00 -1.71 2.90; N 1.48 0.86 2.90; N -1.48 0.86 2.90; N 0.00 -1.71 -2.90; N 1.48 0.86 -2.90; N -1.48 0.86 -2.90; N 2.96 -1.71 0.00; N -2.96 -1.71 0.00; N 0.00 3.41 0.00", "strain energy of the fixed cell, eV": 0.19}}}, "compared": {"Ta-rich": {"lowest of these sites": {"r²SCAN": "Ta site", "PBEsol": "Ta site", "RPBE": "Ta site", "optB86b-vdW": "Ta site"}, "each route's highest saddle over the guest on its lowest site, eV": {"as an interstitial": {"r²SCAN": 8.42, "PBEsol": 8.39, "RPBE": 8.16, "optB86b-vdW": 8.28}, "by N vacancies": {"r²SCAN": 8.01, "PBEsol": 7.41, "RPBE": 7.55, "optB86b-vdW": 7.43}}, "lowest of these routes": {"r²SCAN": "by N vacancies", "PBEsol": "by N vacancies", "RPBE": "by N vacancies", "optB86b-vdW": "by N vacancies"}}, "N-rich": {"lowest of these sites": {"r²SCAN": "Ta site", "PBEsol": "Ta site", "RPBE": "Ta site", "optB86b-vdW": "Ta site"}, "each route's highest saddle over the guest on its lowest site, eV": {"as an interstitial": {"r²SCAN": 11.07, "PBEsol": 11.05, "RPBE": 10.05, "optB86b-vdW": 10.95}, "by N vacancies": {"r²SCAN": 15.97, "PBEsol": 15.41, "RPBE": 13.22, "optB86b-vdW": 15.43}}, "lowest of these routes": {"r²SCAN": "as an interstitial", "PBEsol": "as an interstitial", "RPBE": "as an interstitial", "optB86b-vdW": "as an interstitial"}}}, "notes_on_the_results": {"doubts": ["In r²SCAN the guest and a vacancy on the N sites still attract by 0.36 eV when 5.09 Å apart. If that comes from the cell's size, that site's solution, binding and activation energies are off by up to as much.", "The route by N vacancies has doubts, which its own record lists."]}, "run_times": ["r²SCAN relaxation of the perfect supercell, in our DFT code (128 atoms): 56 s on 16 vCPUs (AMD EPYC).", "r²SCAN single points at the full cutoff, on the fine mesh with a search for lower electronic states, and on the coarse mesh, in our DFT code, 5 runs (128 to 129 atoms): 532 to 4,978 s each on 16 vCPUs (AMD EPYC, Intel Xeon).", "single points in PBEsol, RPBE, optB86b-vdW, in our DFT code, 4 runs (128 to 129 atoms): 117 to 3,062 s each on 8 vCPUs (AMD EPYC, Intel Xeon).", "relaxations of a reference crystal or molecule in each functional, in our DFT code, 8 runs (1 to 2 atoms): 5 to 23 s each on 8 vCPUs (AMD EPYC).", "a search for single sites' forms with the learned potential PET-OMat-S 1.0, which only proposes structures, 2 runs (128 atoms): 59 s each on 4 vCPUs (Intel Xeon).", "r²SCAN relaxations of one site, in our DFT code, 2 runs (128 atoms): 101 to 271 s each on 8 vCPUs (AMD EPYC, Intel Xeon).", "a search for forms and paths with the learned potential PET-OMat-S 1.0, which only proposes structures, 2 runs (129 atoms): 2,037 to 5,100 s each on 8 vCPUs (AMD EPYC).", "a stretch of the search for the lowest path, which is many r²SCAN relaxations and elastic bands, in our DFT code, 2 runs (129 atoms): 1 to 3,364 s each on 16 vCPUs (AMD EPYC).", "r²SCAN single points at the full cutoff, on the fine mesh with a search for lower electronic states, and on the coarse mesh, in our DFT code (129 atoms): 675 s on 32 vCPUs (AMD EPYC 9755)."]}